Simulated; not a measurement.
{"formula": "CdSiP2", "space_group": "I-42d", "property": "point defect", "of": {"defect": "P on Si's site"}, "method": {"name": "DD-RSH-CAM supercell at one k-point, with the atoms relaxed from where r²SCAN left them after a search in PBEsol, and corrected for its size, with r²SCAN's changes of energy in a larger supercell of 96 atoms", "program": "VASP 6.6.1, with our DFT code for the band gap and the permittivities, and pydefect 0.10.1 for the correction", "known_error": "This sort of defect wasn't checked systematically, but donors' levels deeper than 0.1 eV were 0.4 eV from measured ones on average, and anion vacancies' 0.2 eV; those tests had no larger supercell and no relaxation in the hybrid."}, "notes": ["Charges from +1 to −3 were calculated, in a supercell of 48 atoms whose images lie 10.4 Å apart. There, at one mean-value k-point, away from Γ, VASP relaxed 18 defect structures with PBEsol, and then, with r²SCAN, the best at each charge that the defect held. A relaxation stops, often at its first step in the second functional, once it is predicted to gain under 4 meV more in the first or 8 meV in the second, and that gain is counted. One that runs out of steps may have up to 50 meV left. The size correction (after Kumagai and Oba) uses a static permittivity of 11.8 to 12.3 by axis.", "Only the nearest neighbours are listed, so longer bonds may be left out.", "The remaining notes are on the crystal's structure and ground state.", "The gap in r²SCAN is typically 20 to 30% too narrow, by our tests."], "values": {"host_band_gap_eV": 2.04, "stable_charges": [1, -1], "further_charges_may_be_stable": true, "transition_levels": [{"charges": "+1/-1", "above_valence_band_eV": 1.84, "below_conduction_band_eV": 0.2}]}, "structure": {"cell": {"a": 5.694, "c": 10.482}, "sites": [["Cd", "4a", 0, 0, 0], ["Si", "4b", 0, 0, 0.5], ["P", "8d", 0.2962, 0.25, 0.125]], "relaxed_in": "r²SCAN", "starting_structure": "a calculated one from the Open Quantum Materials Database"}, "ground_state": {"method": "r²SCAN", "program": "our DFT code", "energy_above_hull_meV_per_atom": 0, "magnetic_order": "none"}, "notes_on_the_results": {"notes": ["VASP then relaxed the perfect cell and five of the defect's structures in DD-RSH-CAM, on the same lattice. The perfect cell's atoms moved by up to 0.02 Å, which gained 0.02 eV, and the defect's structures were given the same moves beforehand. The valence-band top is the perfect cell's highest level, moved by r²SCAN's step from its k-point to the true top. The gap of 2.04 eV is DD-RSH-CAM's by our DFT code on r²SCAN's structure, less the 0.01 eV by which relaxing narrowed it at the cell's k-point. DD-RSH-CAM's share of exact exchange falls from 100% at short range to 10% at long range, which is the inverse of the crystal's electronic permittivity, and is half way between at 0.4 Å.", "With r²SCAN, VASP also relaxed the states that are stable or nearly so in a larger supercell, of 96 atoms whose images lie 13.2 Å apart, and corrected them likewise. That changed their energies by +0.01 eV at +1, +0.05 eV at 0 and +0.10 eV at −1. DD-RSH-CAM wasn't run in that cell, and its energies at those charges are given the same changes.", "As the Fermi level rises through the gap, the defect's charge goes from +1 to −1. (+1/−1) lies 1.84 eV above the valence-band top and 0.20 eV below the conduction-band bottom. It takes more than one electron at once, but there the charge 0 lies 0.03 eV higher, so near that a negative U isn't shown.", "Counting from the valence-band top, the study from r²SCAN's energies, in HSE06's gap of 2.0 eV, has (+1/0) at 1.80 eV; (0/−1) at 1.81 eV. That puts (+1/0) 0.21 eV and (0/−1) 0.20 eV below HSE06's conduction-band bottom.", "At a charge of +1, it has 4 P at 2.20 Å, where Si had 4 P at 2.25 Å. At a charge of −1, it has 3 P at 2.17 to 2.23 Å, where Si had 4 P at 2.25 Å (of which 1 P is now 3.36 Å away), and lies 1.3 Å off the site.", "The defect's own relaxation in DD-RSH-CAM gained 0.00 eV at +1, 0.03 eV at 0, 0.02 eV at −1, 0.02 eV at −2 and 0.03 eV at −3.", "The following capture's numbers are only for information, and aren't settled, since one of its two states isn't counted as stable. At a charge of −1 the defect can capture a hole from the valence-band top, which frees 1.81 eV. The atoms then move, by 10.4 amu^½ Å in mass-weighted distance, and give 1.23 eV to phonons, so the emission peaks at 0.58 eV. Of that relaxation, 0.04 eV is the correction for the cell's size, mostly for the ions' polarisation beyond it. The motion and its forces are only those within the cell. By the forces that set off that motion, the phonons' mean energy is 15 meV, and so the Huang–Rhys factor is 82. That makes the band 0.32 eV wide at half its height in the cold, and 0.60 eV at 300 K. The two states' parabolas cross 0.07 eV up, which is the classical barrier to capture without light. Any error in DD-RSH-CAM's gap passes into these energies. This capture is at the level (0/−1), 1.81 eV above the valence-band top and 0.23 eV below the conduction-band bottom. That isn't among the levels above, since the state at a charge of 0 misses being stable by 0.03 eV where it comes nearest. In that state, with one unpaired electron and 67% of the atoms' spin on three P, it has 4 P at 2.21 to 2.34 Å, where Si had 4 P at 2.25 Å."]}, "run_times": {"this_property": ["Our DFT code, r²SCAN DFPT permittivity and Born charges with their ground state (8 atoms, 5×5×5 k-mesh, further k-points of its own for the field's response): 17 s on 16 vCPUs (AMD EPYC).", "Our DFT code, RPA@r²SCAN dielectric matrix at one q-point with its ground state (8 atoms, 4 k-points, 709 empty bands, 150 eV screening cutoff): 14 s on 16 vCPUs (Intel Xeon).", "Our DFT code, DD-RSH-CAM single point (8 atoms, 75 k-points): 26 s on 16 vCPUs (AMD EPYC).", "Our DFT code, DD-RSH-CAM's screened stand-in single point with band energies (8 atoms, 75 k-points, bands at 3 k-points): 37 s on 16 vCPUs (AMD EPYC).", "Our DFT code, r²SCAN single point (8 atoms, 75 k-points): 7 s on 4 vCPUs (AMD EPYC).", "Our DFT code, HSE06 single point with band energies (8 atoms, 75 k-points, bands at 3 k-points): 36 s on 16 vCPUs (AMD EPYC).", "Our DFT code, r²SCAN single point with band energies (8 atoms, 5×5×5 k-mesh, bands at 4 k-points): 8 s on 4 vCPUs (AMD EPYC).", "Our DFT code, r²SCAN DFPT Γ-point phonons, permittivity and Born charges with their ground state (8 atoms, 5×5×5 k-mesh, further k-points of its own for the field's response): 20 s on 16 vCPUs (AMD EPYC).", "pydefect, finite-size charge corrections, 26 runs: 2 to 3 s each on 4 vCPUs, summing to 56 s.", "Its runs, timed or not, include those on the perfect crystal, and the semilocal search for the defect's structures."]}}